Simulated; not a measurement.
{"formula": "Sr2CuRhO6", "space_group": "I4/m", "property": "plasma frequency and Fermi velocity", "method": {"name": "r²SCAN", "program": "The DFT code and BoltzTraP2 26.3.1", "known_error": "In our tests on 28 metals, its plasma frequencies missed the measured ones by 13% in the median and were mostly too high, most of all in the magnets Fe and FeSn, at 1.7 and 2.6 times the measured."}, "notes": ["BoltzTraP2 interpolated the bands from 622 irreducible k-points. The sums over the Fermi surface are at 300 K, without spin–orbit coupling. The plasma frequency is Drude's, unscreened. All electrons are taken to have one mean free path λ, which isn't calculated. Correlations that make electrons heavier are left out.", "These are the figures of the magnetic order that is given, and can change much with that order.", "The remaining notes are on the crystal's structure and ground state.", "Without a U, r²SCAN can turn an insulating oxide or halide with moments into a metal.", "r²SCAN can give a metal moments that are too large, or that the real one lacks, and can choose the wrong order."], "caution": "The crystal's structure or ground state is in some doubt; see the notes after the results.", "structure": {"cell": {"a": 5.428, "c": 8.121}, "sites": [["Sr", "4d", 0, 0.5, 0.25], ["Cu", "2a", 0, 0, 0], ["Rh", "2b", 0, 0, 0.5], ["O", "4e", 0, 0, 0.2602], ["O", "8h", 0.2031, 0.3004, 0]], "relaxed_in": "r²SCAN", "starting_structure": "a calculated one from the Alexandria database"}, "values": {"plasma_frequency_eV": 2.0, "rms_fermi_velocity_1e5_m_per_s": 3.05, "resistivity_times_mean_free_path_1e-16_ohm_m2": 43.4, "lowest_plasma_frequency_eV": 1.71, "highest_plasma_frequency_eV": 2.47, "resistivity_times_mean_free_path_along_best_axis_1e-16_ohm_m2": 33.4, "resistivity_times_mean_free_path_along_worst_axis_1e-16_ohm_m2": 51.0, "spin_polarisation_of_current_percent": -100}, "ground_state": {"method": "r²SCAN", "program": "dft", "energy_above_hull_meV_per_atom": 25, "magnetic_order": "ferromagnetic"}, "notes_on_the_results": {"notes": ["The plasma frequency is 1.71 eV in the ab plane and 2.47 along c, with a root mean square of 2.00.", "The resistivity times λ is 51.0 × 10⁻¹⁶ Ω m² in the ab plane and 33.4 along c, with a harmonic mean of 43.4.", "The mean plasma frequency is 0.00 eV for the majority spin and 2.00 eV for the minority spin, which add in squares. In these sums the two spins have 0.00 and 0.20 states per eV and atom. With one relaxation time, the current's spin polarisation is 100%, in favour of the minority spin.", "The remaining notes are on the crystal's structure and ground state.", "The Cu and Rh ions lie on a symmetry axis and, by a rough count from the net moment, may have their d level partly filled, and no run started from a Jahn–Teller distortion that alternates from ion to ion. So r²SCAN could have missed a gap that needs such a distortion, or an order of the orbitals or charges.", "The ground state leaves out spin–orbit coupling, which is strong on Rh, and can change or remove the moments, and with them the order and any gap."]}, "run_times": {"this_property": ["r²SCAN single point with band energies, 5 runs (10 atoms, 864 k-points, spin-polarised): from 14 s (bands at 87 k-points) to 28 s (bands at 320 k-points) on 16 vCPUs (AMD EPYC), summing to 2.0 min.", "BoltzTraP2, band interpolation and Boltzmann transport, 3 runs (10 atoms, 5 bands): from 7 s (87 irreducible k-points) to 9 s (622 irreducible k-points) on 4 vCPUs (AMD EPYC), summing to 23 s.", "Together these used 34 vCPU-minutes."]}}